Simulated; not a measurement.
{"formula": "Cs3Sc3ZrS8", "space_group": "R-3m", "property": "orbital make-up of the electronic states", "method": {"name": "r²SCAN+rVV10, with Löwdin's projections of the states", "program": "our DFT code", "known_error": "In our tests on 61 crystals, our DFT code and VASP agreed within 0.05 eV on a centre and 1 point on a share nine times in ten, but another choice of orbitals often changes a share by 10 to 60% of itself, and typically moves a centre by 0.1 eV, or by 0.3 for an early metal's d and 0.7 for a metal's p."}, "notes": ["Our DFT code projects the states on free atoms' orbitals, made orthogonal by Löwdin's method, and our own script averages over energy, so counts and shares are approximate.", "A shell's centre is the mean energy of the middle 80% of its filled states, over all its element's atoms, and its marks are the means around their 10% and 90% points. Its count includes its share of the bonds, so a formally empty shell has one too.", "Energies are from the valence-band top, and states are counted down to −17 eV. A shell may have gaps between its marks, so its centre is a mean and needn't be a level. Weight in a distant band can pull a mark far out, and the centre too.", "The shares of the highest filled and the lowest empty state are means over any states that are degenerate with them. Those within 0.3 eV can differ, since a flatter band nearby can outweigh that state.", "The rest of the states lies in shells that aren't named, such as most elements' outer s, or in no orbital, as between the atoms. Most metals' empty p shells aren't projected on, so their neighbours' counts and shares take in part of that weight.", "The empty d shell of Cs isn't projected on, so the other atoms' shares take in part of that weight.", "The d shell of Sc is wide enough to take in part of the neighbours' states, so its weight in the filled states can be too high.", "These states are calculated without spin–orbit coupling, which would split Cs 5p.", "The remaining notes are on the crystal's structure and ground state.", "The gap in r²SCAN+rVV10 is typically 20 to 30% too narrow, by our tests."], "values": {"filled_shells": {"Cs 5p": {"electrons_per_atom": 6.0, "centre_eV": -8.28, "lower_mark_eV": -9.1, "upper_mark_eV": -7.7}, "Sc 3d": {"electrons_per_atom": 1.6, "centre_eV": null, "lower_mark_eV": null, "upper_mark_eV": -1.2}, "Zr 4d": {"electrons_per_atom": 2.5, "centre_eV": null, "lower_mark_eV": null, "upper_mark_eV": -1.6}, "S 3p": {"electrons_per_atom": 4.9, "centre_eV": -1.9, "lower_mark_eV": -3.2, "upper_mark_eV": -0.7}}, "shares_within_0.3_eV_of_the_valence_band_top_percent": {"S 3p": 95, "Sc 3d": 2, "Zr 4d": 1, "the rest": 2}, "shares_within_0.3_eV_of_the_conduction_band_bottom_percent": {"Zr 4d": 36, "Sc 3d": 36, "S 3p": 9, "the rest": 19}, "shares_of_the_highest_filled_state_percent": {"S 3p": 99, "the rest": 1}, "shares_of_the_lowest_empty_state_percent": {"Sc 3d": 35, "Zr 4d": 34, "S 3p": 8, "the rest": 24}}, "structure": {"cell": {"a": 7.566, "c": 24.239}, "sites": [["Cs", "9d", 0.5, 0, 0.5], ["Sc", "9e", 0.5, 0, 0], ["Zr", "3a", 0, 0, 0], ["S", "6c", 0, 0, 0.2759], ["S", "18h", 0.1657, 0.8343, 0.0581]], "relaxed_in": "r²SCAN+rVV10", "starting_structure": "a calculated one from the Alexandria database"}, "ground_state": {"method": "r²SCAN+rVV10", "program": "our DFT code", "energy_above_hull_meV_per_atom": 10, "magnetic_order": "none"}, "notes_on_the_results": {"notes": ["Part of Sc 3d lies far down, among the s bands, which pull its lower mark down to −8.9 eV, and can pull its centre too, which comes out at −2.45 eV, so neither is given as a value.", "Part of Zr 4d lies far down, among the s bands, which pull its lower mark down to −9.9 eV, and can pull its centre too, which comes out at −3.11 eV, so neither is given as a value.", "The highest energy at which Cs 5p holds most of the states is −7.63 eV, and the next band begins 3.75 eV above that."]}, "run_times": {"this_property": ["Our DFT code, r²SCAN+rVV10 single point with density of states (15 atoms, 4×4×4 k-mesh, 9×9×9 k-mesh for the density of states): 38 s on 16 vCPUs (Intel Xeon)."]}}